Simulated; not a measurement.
{"formula": "Mn2FeGaO6", "space_group": "P1", "property": "magnetocrystalline anisotropy and orbital moments", "method": {"name": "r²SCAN with spin–orbit coupling, in the projected form, by second variation, without the spins' canting", "program": "dft", "known_error": "Our tests hardly cover such a crystal, and so don't give its error. r²SCAN has no unique form for spins that can tilt. On 60 random magnets with small cells, in the DFT code but with older PAW data and coarser k-meshes, the spin–orbit part in its multicollinear form, which we trust less, differed from the projected form's by a median of 21%, and had the other sign for 6."}, "notes": ["The anisotropy field is 2K/M, the magnetic hardness is √(K/μ₀M²), and the bound on the energy product is for a coercivity as large as that field.", "The anisotropy is for 0 K, and includes the dipolar energy. We haven't tested the orbital moments against measurements.", "The remaining notes are on the crystal's structure and ground state.", "In our tests on oxides, the gap in r²SCAN with a U missed measured ones by 0.5 eV on average, and was about as often too wide as too narrow.", "r²SCAN+U can choose the wrong magnetic order, or give one to a crystal that really has none."], "caution": "Some of these results are doubtful; see the notes after them.", "structure": {"cell": {"a": 5.02, "b": 5.072, "c": 5.347, "alpha": 64.99, "beta": 62.2, "gamma": 60.46}, "sites": [["Mn", "1a", 0, 0, 0], ["Mn", "1a", 0.4987, 0.4999, 0.4978], ["Fe", "1a", 0.7085, 0.7131, 0.8799], ["Ga", "1a", 0.1969, 0.2099, 0.3847], ["O", "1a", 0.1105, 0.4174, 0.685], ["O", "1a", 0.2822, 0.9218, 0.191], ["O", "1a", 0.3997, 0.7957, 0.7041], ["O", "1a", 0.592, 0.2897, 0.208], ["O", "1a", 0.807, 0.0916, 0.7152], ["O", "1a", 0.8877, 0.5823, 0.2224]], "relaxed_in": "r²SCAN+U (U = 1.7 eV on Mn and 2.5 eV on Fe)", "starting_structure": "a calculated one from the Alexandria database"}, "values": {"anisotropy_constant_MJ_per_m3": 1.04, "anisotropy_energy_meV_per_magnetic_atom": 0.22, "easy_axis": "[−0.23 1 −0.58]", "hard_axis": "[1 0 −0.05]", "direction_is_clear_of_the_known_error": null, "anisotropy_field_T": 7.5, "magnetic_hardness_parameter": 3.31, "bound_on_the_energy_product_kJ_per_m3": 24, "spin_magnetisation_T": 0.34, "orbital_moments_μB": {"spins along [−0.23 1 −0.58]": {"Mn1": -0.016, "Mn2": -0.016, "Fe": 0.021}, "spins along [−0.68 0.47 1]": {"Mn1": -0.006, "Mn2": -0.007, "Fe": 0.021}}}, "ground_state": {"method": "r²SCAN+U", "program": "dft", "energy_above_hull_meV_per_atom": 43, "magnetic_order": "ferrimagnetic"}, "notes_on_the_results": {"notes": ["In the calculated order, spins are opposed in all of the Fe–Mn2 pairs at 2.84 Å and in all of the Fe–Mn1 pairs at 2.90 Å. An element's sites are numbered as they come in the structure. The real crystal's pattern can be another.", "These values may be far off, even in sign, since it is an insulator whose Mn has 4 of one spin's d orbitals, and none of the other's, over 80% full.", "Spin–orbit coupling is added to the collinear state by second variation. In r²SCAN the spin moments within atomic spheres are Mn1 3.30, Mn2 3.24, Fe −3.78, O1 −0.08, O2 −0.04, O3 −0.13, O4 −0.05, O5 −0.12, O6 −0.05 μB. This calculation leaves out the U, so its moments and gap differ from the ground state's. The magnetic atoms are taken to be those of Mn1, Mn2 and Fe. Without spin–orbit coupling, and on a rough k-mesh, the gap is about 0.2 eV.", "The easiest direction comes out as [−0.23 1 −0.58]. Spins along [−0.68 0.47 1] cost 0.218 meV per magnetic atom more, and along [1 0 −0.05], the hardest, 0.253. The barrier between the first two is K = 1.04 MJ/m³, to within about 0.01 from the k-points and their smearing. In our tests on insulators semilocal functionals have missed by as much as this K, so which direction is easiest is in some doubt.", "In meV per magnetic atom, the energy along [−0.68 0.47 1] less that along [−0.23 1 −0.58] is made of +0.220 from spin–orbit coupling in second variation and −0.002 from the dipolar fields between the atoms (without a sample's shape). Half the change in each element's spin–orbit energy is Mn +0.253, Fe −0.025, Ga +0.000, O −0.006. That splits what two elements cause together equally between them, and would add up to the first part if second order were exact.", "Orbital moments are means over a site's atoms, projected on orthogonalised (Löwdin) atomic orbitals, in second variation, and positive where parallel to the atom's spin.", "The dipolar part is summed over the spin density of the run without spin–orbit coupling. It leaves out each atom's field on itself, taking an atom to be all the points that lie nearest to it. With touching spheres as the atoms, it would be +0.005 meV per magnetic atom, in place of −0.002.", "In its projected form, r²SCAN sees the spin density only along the direction that is being tested, so a tilt of the spins away from that direction has no exchange field. Symmetry lets the spins cant when they lie along some of these directions. The projected form leaves out the energy of that canting, which can exceed the whole anisotropy, and reverse its sign. Second variation in the multicollinear form, which includes canting but can also give an ion a false anisotropy, above all one of spin ½, would make the whole energy along [−0.68 0.47 1] less that along [−0.23 1 −0.58] +0.223 meV per magnetic atom, in place of +0.218.", "The finest k-mesh has 1,440 points, with a smearing of 0.05 eV. The directions are compared by their free energies at that smearing. The PAW data and the cutoff, of 594 eV, are the defaults of the DFT code."]}, "run_times": {"this_property": ["r²SCAN single point (10 atoms, 180 k-points, spin-polarised): 26 s on 4 vCPUs (Intel Xeon).", "NumPy and SciPy, dipolar sum over the spin density: 4 s on 4 vCPUs (Intel Xeon).", "r²SCAN single point with force-theorem magnetic anisotropy, continued from the converged state, 2 runs (10 atoms, 180 k-points, 1,440-point k-mesh for the non-self-consistent bands, spin-polarised): 5.6 to 6.7 min each on 4 vCPUs (Intel Xeon).", "Together these used 51 vCPU-minutes."]}}